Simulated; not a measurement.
{"formula": "Li4GeO4", "space_group": "Cmcm", "property": "Seebeck coefficient against doping and temperature", "of": {"carriers": "holes"}, "method": {"name": "Boltzmann equation at a constant relaxation time, on HSE06's bands with spin–orbit coupling", "program": "The DFT code and BoltzTraP2 26.3.1", "known_error": "In our only tests with gaps over 1 eV in r²SCAN, on three oxides and TiCoSb, whose gaps reach 2.2 eV, it fell short of all 14 measured coefficients, typically by a third. Our tests had bands that were fitted to HSE06's levels at fewer k-points."}, "notes": ["Each mass is that of one parabolic band with as many holes and the same conductivity or Seebeck coefficient.", "The values without an axis are for grains of all orientations side by side.", "While one sign of carrier conducts, the coefficient depends on how the relaxation time changes with energy, and not on its length. The second set of values has scattering in proportion to the density of states, which in doped crystals missed measurements by more, nearly always falling short, and sometimes had the wrong sign.", "Doping only moves the Fermi level in the static crystal's bands, which is crude at 10²¹ per cm³. Phonon drag and polarons are left out, and whether the crystal can be so doped or so heated isn't calculated.", "The remaining notes are on the crystal's structure and ground state.", "The gap in r²SCAN is typically 20 to 30% too narrow, by our tests."], "caution": "Some of these results are doubtful; see the notes after them.", "structure": {"cell": {"a": 7.754, "b": 7.307, "c": 6.038}, "sites": [["Li", "8e", 0.1612, 0, 0], ["Li", "8g", 0.1474, 0.2721, 0.25], ["Ge", "4c", 0, 0.6601, 0.25], ["O", "8f", 0, 0.2042, 0.5067], ["O", "8g", 0.1951, 0.5366, 0.25]], "relaxed_in": "r²SCAN", "starting_structure": "a measured one from the Crystallography Open Database"}, "values": {"net_doping_per_cm3": [1e+18, 1e+19, 1e+20, 1e+21], "seebeck_coefficient_microvolt_per_K": {"300 K": [651, 454, 270, 151], "600 K": [814, 616, 420, 238], "900 K": [874, 676, 478, 284]}, "seebeck_coefficient_with_scattering_by_density_of_states_microvolt_per_K": {"300 K": [548, 350, 159, 13], "600 K": [682, 484, 288, 112], "900 K": [765, 567, 369, 182]}, "seebeck_coefficient_by_axis_microvolt_per_K": {"a": {"300 K": [682, 486, 301, 165], "600 K": [834, 636, 439, 253], "900 K": [890, 692, 494, 299]}, "b": {"300 K": [660, 463, 279, 158], "600 K": [826, 628, 432, 250], "900 K": [896, 698, 500, 307]}, "c": {"300 K": [641, 444, 260, 144], "600 K": [804, 606, 410, 230], "900 K": [861, 663, 465, 271]}}, "conductivity_over_relaxation_time_1e18_per_ohm_m_s": {"300 K": [0.012, 0.12, 1.1, 8.1], "600 K": [0.0069, 0.069, 0.69, 6.2], "900 K": [0.0051, 0.051, 0.51, 4.9]}, "conductivity_over_relaxation_time_by_axis_1e18_per_ohm_m_s": {"a": {"300 K": [0.0061, 0.061, 0.59, 5.2], "600 K": [0.0045, 0.045, 0.44, 4.2], "900 K": [0.0036, 0.036, 0.36, 3.5]}, "b": {"300 K": [0.0052, 0.052, 0.5, 3.8], "600 K": [0.0033, 0.033, 0.33, 3.1], "900 K": [0.0027, 0.027, 0.27, 2.6]}, "c": {"300 K": [0.024, 0.24, 2.2, 15], "600 K": [0.013, 0.13, 1.3, 11], "900 K": [0.0092, 0.092, 0.91, 8.6]}}, "fermi_level_below_the_valence_band_top_eV": {"300 K": [-0.12, -0.06, 0.0, 0.08], "600 K": [-0.34, -0.22, -0.1, 0.02], "900 K": [-0.59, -0.41, -0.23, -0.05]}, "conductivity_mass_in_electron_masses": {"300 K": [2.4, 2.4, 2.6, 3.5], "600 K": [4.1, 4.1, 4.1, 4.5], "900 K": [5.5, 5.5, 5.5, 5.8]}, "seebeck_mass_in_electron_masses": {"300 K": [3.4, 3.4, 3.7, 6.2], "600 K": [6.0, 6.0, 6.1, 6.7], "900 K": [6.3, 6.3, 6.4, 6.4]}, "highest_power_factor_over_relaxation_time_1e10_W_per_m_K2_s": {"300 K": 18, "600 K": 35, "900 K": 39}, "doping_at_that_power_factor_per_cm3": {"300 K": 1e+21, "600 K": 1e+21, "900 K": 1e+21}, "seebeck_coefficient_at_that_power_factor_microvolt_per_K": {"300 K": 151, "600 K": 238, "900 K": 284}, "gap_of_these_bands_eV": 6.19}, "ground_state": {"method": "r²SCAN", "program": "dft", "energy_above_hull_meV_per_atom": 0, "magnetic_order": "none"}, "notes_on_the_results": {"notes": ["HSE06's levels were calculated at every k-point. A rough fit to them, from r²SCAN's bands, served only to choose the first of those k-points.", "The bands have a gap of 6.19 eV, against a gap of 5.04 eV in r²SCAN with spin–orbit coupling.", "Within 0.3 eV of their top, the valence bands have maxima at Γ (one valley), at Γ (one valley, 0.07 eV lower), at Γ (one valley, 0.09 eV lower), at the zone-boundary point k = (1, 0, 0.5) (one valley, 0.19 eV lower) and further off at other points. Here k is in the reciprocal axes of the conventional cell. Valleys with a barrier of under 15 meV between them count as one. Where two bands cross, the interpolation can make the crossing look like a valley.", "The sums count the calculated bands' states within 1.2 eV of the band edges, with BoltzTraP2's limit on the Fermi function's argument (fd._FD_XMAX) set to 60. For the second set, our script finds the mean squared velocity at each energy in bins of 0.005 meV, on up to eight randomly shifted k-meshes.", "BoltzTraP2 interpolated the bands from 108 k-points that symmetry leaves distinct, and misses further points near the edges by about 2 meV. As a check, the sums were repeated with those further points in the interpolation, with other random shifts. That changes the given tables of Seebeck coefficients and conductivities by 2% or less, with a coefficient's size taken as at least 86 μV/K and at most 500.", "The highest power factor is sought among the dopings of 10¹⁷ to 10²¹ per cm³ that give the coefficient the carriers' own sign, and leave the Fermi level within 0.5 eV of the gap. At 300, 600 and 900 K it is still rising at one of those limits.", "The remaining notes are on the crystal's structure and ground state.", "Learned potentials relaxed some other structures of this formula and put them higher, and DFT didn't calculate them, so one may still be lower."]}, "run_times": {"this_property": ["r²SCAN+SOC single point with band energies, 5 runs (18 atoms, 60 k-points): from 6 s (bands at 7 k-points) to 15 s (bands at 59 k-points) on 16 vCPUs, summing to 48 s.", "Gaussian-process model of a hybrid's correction to the bands, 4 runs: 1 to 2 s each on 4 vCPUs (AMD EPYC), summing to 7 s.", "HSE06+SOC single point with band energies, 3 runs (18 atoms, 32 k-points, light settings): from 59 s (bands at 18 k-points) to 71 s (bands at 12 k-points) on 16 vCPUs (AMD EPYC), summing to 3.2 min.", "HSE06+SOC single point with band energies (18 atoms, 32 k-points, bands at 136 k-points, light settings): 16 min on 16 vCPUs (Intel Xeon).", "BoltzTraP2, band interpolation and Boltzmann transport, 2 runs (18 atoms, 12 bands): 30 s (136 irreducible k-points) and 34 s (108 irreducible k-points) on 4 vCPUs (AMD EPYC).", "BoltzTraP2, band interpolation and search for valleys (18 atoms, 12 bands, 108 irreducible k-points): 4 s on 4 vCPUs (AMD EPYC).", "Together these used 5.4 vCPU-hours."]}}